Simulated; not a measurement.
{"property": "binding energies and charge levels of a defect pair", "host": "silicon", "formula": "Si", "space_group": "Fd-3m", "defect": "N on a site of Si next to Te on a site of Si", "symbol": "N_Si–Te_Si", "method": "The defects' values and the gaps are calculated by DFT, and not measured. The main ones are the hybrid HSE06's, with r²SCAN's beside them where those were obtained. The program is the DFT code, a plane-wave PAW code, at 420 eV, with one mean-value k-point in each supercell. In every functional the cell is held at r²SCAN's lattice, and the host's sites and the distances between them are r²SCAN's. At each charge r²SCAN relaxed many starts in the small cell (sites, bonds made or broken, spins and random moves), and the best of those in the main cell. HSE06 then relaxed the best few at the charges that might be stable, with further starts where a carrier might settle on one atom. In the main cell the lowest states' energies add r²SCAN's change from that k-point to a 2×2×2 mesh. Charged cells have Kumagai and Oba's correction (Phys. Rev. B 89, 195205), by our own code, with the static permittivity. Band edges are the perfect crystal's in the same functional, a hybrid's from a coarse mesh plus r²SCAN's change to a fine one, and they aren't shifted to the measured gap. As a check of the size, r²SCAN's lowest structures were relaxed again in the large cell. There is no spin–orbit coupling, dispersion term or vibrational energy. Each run's spin is collinear and fixed. Open shells with no net spin were tried only on dangling bonds in a covalent crystal, or where some moments had turned over by themselves. Holes on separate anions were mostly tried only with parallel spins, so their net spin is undecided.", "known_error": "Against 60 measured levels of pairs, most of them in Si and none a deep one in an oxide, this method's HSE06 missed by 0.09 eV on average and by at most 0.42, so close levels or spins may be in the wrong order, and 14 of the 60 came out metastable or at or beyond a band's edge. Against 18 measured binding energies HSE06 missed by 0.21 eV on average and by at most 0.74, nearly always binding too strongly. Other functionals' values weren't checked against measurements. Levels in wide-gap oxides and nitrides are probably less sure, since they move with the share of exact exchange. The large cell moved about 95% of r²SCAN's levels and bindings by 0.09 eV or less, though it tends to move a layered host's further. Searching 61 defects again, with three times the random moves, found a lower state in HSE06 for 5 of them, by 0.2 to 0.5 eV, and at 7 of 183 stable charges.", "definitions": "The two parts are nearest neighbours of their kinds of site, and an interstitial lies beside its partner or on an atom beside it. A binding energy is the separate parts' energy less the pair's, so it's positive where they attract. At a fixed charge the parts share it in the cheapest way that their counted states allow, which may leave a hole (h⁺) or an electron (e⁻) to the crystal. At a given Fermi level each has its own stable charge, and electrons come and go at that level. A neutral defect is the lowest of its neutral state and its charged ones with their carriers given to the crystal, at the band's edge or self-trapped. Each charge has the lowest sites, shape and spin that were found for it, so a level may join states on unlike sites. Levels are thermodynamic. Stable charges, structures and unlabelled values are HSE06's. A level at or just beyond an edge is of a localised state, and may lie inside the real gap, above all where HSE06's is too narrow. Another functional's values are for the same charges, from its own valence band, and may lie outside its own gap. They're left out where no such state was obtained in it, or its lowest isn't counted. A state isn't counted if a carrier has over 30% of its weight spread on the far half of the atoms, so shallow, hydrogen-like levels are missing, and such a donor or acceptor shows as charged across the gap. Nor is one in which the host breaks down at an extreme charge, by joining its anions with more holes than the parts bring or by further atoms leaving their sites, though most that have a milder charge's shape do count, as do most pairs with v_O at +2. Such states weren't searched in full. A state's energy is its cell's less the perfect cell's, with its electrons exchanged at the valence band's top and no reservoir for its atoms. Its nearest atoms are in Å from its middle. An atom's moment is the spin in its share of the cell, which can be a neighbour's dangling bond's. A small v is a vacancy.", "notes_with_values_in_HSE06_unless_they_name_another_method": [], "band_gap_eV": {"HSE06": 1.14, "r2SCAN": 0.77}, "binding_energies": {"at_fixed_charge": [{"reaction": "N_Si(0) + Te_Si(+1) → N_Si–Te_Si(+1)", "binding_eV": {"HSE06": 2.49, "r2SCAN": 2.34, "r2SCAN_in_the_large_cell": 2.33}}], "by_fermi_level_in_HSE06": [{"fermi_level": "the valence band's top", "reaction": "N_Si(+1) + Te_Si(+2) + 2 e⁻ → N_Si–Te_Si(+1)", "binding_eV": {"HSE06": 1.29}}, {"fermi_level": "mid-gap", "reaction": "N_Si(0) + Te_Si(+2) + e⁻ → N_Si–Te_Si(+1)", "binding_eV": {"HSE06": 2.32}}, {"fermi_level": "the conduction band's bottom", "reaction": "N_Si(-1) + Te_Si(0) → N_Si–Te_Si(+1) + 2 e⁻", "binding_eV": {"HSE06": 2.14}}], "between_neutral_defects_in_HSE06": {"binding_eV": {"HSE06": 2.35}, "with_their_carriers_in_the_crystal": ["N_Si–Te_Si(+1)"]}}, "stable_charges_in_HSE06": [1], "charge_transition_levels": [], "parts_alone": {"N_Si": {"stable_charges_in_HSE06": [1, 0, -1], "charge_transition_levels": [{"transition": "(+1/0)", "above_valence_band_eV": {"HSE06": 0.47, "r2SCAN": 0.17, "r2SCAN_in_the_large_cell": 0.17}, "below_conduction_band_in_HSE06_eV": 0.68}, {"transition": "(0/-1)", "above_valence_band_eV": {"HSE06": 0.93, "r2SCAN": 0.68, "r2SCAN_in_the_large_cell": 0.67}, "below_conduction_band_in_HSE06_eV": 0.22}]}, "Te_Si": {"stable_charges_in_HSE06": [2, 1, 0], "charge_transition_levels": [{"transition": "(+2/+1)", "above_valence_band_eV": {"HSE06": 0.74, "r2SCAN": 0.4, "r2SCAN_in_the_large_cell": 0.4}, "below_conduction_band_in_HSE06_eV": 0.41}, {"transition": "(+1/0)", "above_valence_band_eV": {"HSE06": 1.01, "r2SCAN": 0.68, "r2SCAN_in_the_large_cell": 0.66}, "below_conduction_band_in_HSE06_eV": 0.13}]}}, "states": [{"method": "HSE06, with r²SCAN's change to the finer mesh in its energy", "charge": 1, "stable_for_fermi_levels_eV": [0.0, 1.14], "net_spin_μB": 0, "structure": "One N lies 0.75 Å from a 4-fold site of Si, with 3 Si at 1.83 Å. One Te lies on a 4-fold site of Si, with 3 Si at 2.57 Å and 1 N at 3.12 Å. Those two atoms are 3.12 Å apart.", "energy_eV": {"HSE06": -6095.003}, "of_which_Kumagai_Oba_correction_eV": 0.128, "nearest_atoms": ["N -0.90 -0.90 -0.90", "Te 0.90 0.90 0.90", "Si 0.51 -1.72 -1.72", "Si -1.72 0.51 -1.72", "Si -1.72 -1.72 0.51", "Si 2.41 -0.51 2.42", "Si -0.51 2.41 2.42", "Si 2.41 2.41 -0.51", "Si -0.52 -3.21 -3.21", "Si -3.21 -0.52 -3.21", "Si -3.21 -3.21 -0.52"]}], "search": {"charges_tried": [-3, -2, -1, 0, 1, 2, 3, 4, 5], "r2SCAN_relaxations_in_the_small_cell": 388, "r2SCAN_relaxations_in_the_main_cell": 21, "HSE06_relaxations": 4}, "host_crystal": {"lattice": "relaxed in r²SCAN", "primitive_cell_Å": ["0.0000 2.7221 -2.7221", "-2.7221 -2.7221 0.0000", "0.0000 2.7221 2.7221"], "atoms_Å": ["Si -2.0415 0.6805 -2.0416", "Si -0.6805 2.0416 2.0416"], "static_permittivity_in_r2SCAN_xx_yy_zz": [11.7, 11.7, 11.7], "supercells": {"small": {"atoms": 64, "nearest_image_Å": 10.9}, "main": {"atoms": 216, "nearest_image_Å": 16.3, "matrix": [[-3, -6, -3], [-3, 0, 3], [-3, 0, -3]], "k_point": [0.23, -0.23, -0.25]}, "large": {"atoms": 512, "nearest_image_Å": 21.8}}}, "run_times": ["search of many r²SCAN relaxations, four at a time, in the small cell, 13 runs (64 atoms): 284 to 1,352 s each on 16 vCPUs (AMD EPYC).", "r²SCAN relaxation, in the main cell, 22 runs: 70 to 310 s each on 8 vCPUs (AMD EPYC).", "HSE06 band edges, in the primitive cell (2 atoms): 7 s on 32 vCPUs (AMD EPYC).", "r²SCAN band edges, in the primitive cell, 2 runs (2 atoms): 6 to 14 s each on 32 vCPUs (AMD EPYC).", "HSE06 relaxation, in the main cell, 5 runs: 7 to 17 s each on one H100.", "r²SCAN single point, in the main cell on 2×2×2 k-points, 9 runs: 87 to 277 s each on 16 vCPUs (AMD EPYC).", "r²SCAN single point, in the main cell, 3 runs: 63 to 148 s each on 8 vCPUs (AMD EPYC).", "r²SCAN relaxation, in the large cell: 113 s on 32 vCPUs (AMD EPYC).", "r²SCAN relaxation, in the large cell, 3 runs: 10 to 18 s each on one H100."]}